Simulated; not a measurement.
{"formula": "C10H12BrNO3S", "space_group": "P2_1", "property": "band gap", "method": {"name": "HSE06, without phonons or spin–orbit coupling, but for the values that name the coupling", "program": "dft", "known_error": "In our tests on crystals of molecules or rare-gas atoms, HSE06's gap was 2 to 4.6 eV narrower than our G₀W₀'s and 3.8 narrower than one measured band gap, though 0.3 above one edge of absorption."}, "notes": ["Coordinates of k are in the reciprocal axes of the conventional cell."], "values": {"band_gap_eV": 4.6, "gap_type": "indirect", "valence_top_at": "zone-boundary point k = (0.5, 0, 0)", "conduction_bottom_at": "zone-boundary point k = (0, 0, 0.5)", "least_direct_gap_eV": 4.65, "least_direct_gap_at": "zone-boundary point k = (0.5, 0, 0)", "band_gap_with_spin_orbit_eV": 4.6}, "structure": {"cell": {"a": 6.144, "b": 8.1, "c": 11.365, "beta": 94.37}, "sites": [["C", "2a", 0.0233, 0, 0.0285], ["C", "2a", 0.0319, 0.2207, 0.3025], ["C", "2a", 0.081, 0.3423, 0.4026], ["C", "2a", 0.1225, 0.0113, 0.9228], ["C", "2a", 0.1308, 0.9182, 0.1241], ["C", "2a", 0.3285, 0.9421, 0.9158], ["C", "2a", 0.3378, 0.8513, 0.1163], ["C", "2a", 0.3354, 0.053, 0.3852], ["C", "2a", 0.3702, 0.1802, 0.4827], ["C", "2a", 0.4376, 0.8628, 0.0113], ["H", "2a", -0.0169, 0.3112, 0.4763], ["H", "2a", 0.0397, 0.0714, 0.8468], ["H", "2a", 0.043, 0.4677, 0.3729], ["H", "2a", 0.143, 0.7174, 0.7211], ["H", "2a", 0.1376, 0.5522, 0.9641], ["H", "2a", 0.1175, 0.2575, 0.2252], ["H", "2a", 0.2766, 0.1466, 0.5576], ["H", "2a", 0.3783, 0.9311, 0.4196], ["H", "2a", 0.4205, 0.7896, 0.1913], ["H", "2a", 0.4388, 0.0816, 0.3133], ["H", "2a", 0.4019, 0.3101, 0.9958], ["H", "2a", 0.4566, 0.6851, 0.4876], ["O", "2a", 0.0943, 0.7525, 0.3165], ["O", "2a", 0.2202, 0.4249, 0.7628], ["O", "2a", 0.3067, 0.3409, 0.4423], ["N", "2a", 0.103, 0.0557, 0.3429], ["S", "2a", 0.0111, 0.9014, 0.2601], ["Br", "2a", 0.466, 0.9502, 0.772]], "relaxed_in": "r²SCAN+rVV10", "starting_structure": "a measured one from the Crystallography Open Database"}, "ground_state": {"method": "r²SCAN+rVV10", "program": "dft", "energy_above_hull_meV_per_atom": 282, "band_gap_eV": 3.65, "magnetic_order": "none"}, "notes_on_the_results": {"notes": ["Spin–orbit coupling doesn't change the gap in r²SCAN on this structure, and so is taken not to change HSE06's.", "The remaining notes are on the crystal's structure and ground state.", "Its volume ends 7% smaller than in the measured structure from which it began. The calculation leaves out thermal and zero-point expansion."]}, "run_times": {"this_property": ["HSE06 single point with band energies (56 atoms, 12 k-points, bands at 8 k-points): 48 s on 16 vCPUs (AMD EPYC).", "r²SCAN single point, 2 runs (56 atoms): 9 s (16 k-points) and 19 s (72 k-points) on 16 vCPUs (AMD EPYC).", "r²SCAN single point with band energies, 2 runs (56 atoms, 16 k-points): 25 s (bands at 33 k-points) and 33 s (bands at 55 k-points) on 16 vCPUs.", "r²SCAN+SOC single point with band energies (56 atoms, 16 k-points, with a search for the band edges over many further k-points): 2.1 min on 16 vCPUs (AMD EPYC).", "Together these used 69 vCPU-minutes.", "Of these, the runs added for a study of the band edges with spin–orbit coupling (methods run: r²SCAN, r²SCAN+SOC) used 56 vCPU-minutes.", "A calculation may also rest on runs that weren't added for it."]}}